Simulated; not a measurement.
{"formula": "ThTa2O7", "space_group": "C2/m", "property": "lattice thermal conductivity", "of": {"temperature_K": 300}, "method": {"name": "the phonons' Boltzmann equation with three-phonon, four-phonon and isotope scattering, and wave-like tunnelling between branches, on forces from r²SCAN", "program": "The DFT code, phono3py 4.13 and FourPhonon 1.3, with our own scripts for the force constants", "known_error": "In our test of r²SCAN near 300 K on 7 crystals with such strongly damped phonons, it was typically a factor of 1.4 from the measured value, and mostly too low."}, "notes": ["The crystal is taken as perfectly ordered, and any mixing of its elements on one kind of site, as in a solid solution, would usually lower the conductivity, and greatly if their masses differ widely.", "The conductivity is a mean over directions, for the perfect lattice as it is at 0 K, whether or not that survives to this temperature.", "The force constants were fitted to the forces in 70 randomly displaced supercells, with Born charges found by perturbation theory with r²SCAN.", "The strongest bonds set the cubic forces' share, which says little of a loosely held atom.", "The carriers' medians are weighted by the heat that each mode carries, and that of the free path needn't be the product of the other two. These medians follow whichever modes still carry the heat, so more scattering can raise them.", "The carriers' speed along a direction is only its part that way, and the figures that name no direction are of the mean.", "Branches are counted from the lowest at each wavevector.", "The phonons' mesh has 330 wavevectors, and a listed mode's share of the heat is that of all its equivalent wavevectors together. The modes nearest Γ also stand for the longer waves that the mesh misses, so their shares, and those of the lowest frequencies, depend on the mesh. The four-phonon rates are sampled at random, so the lifetime and share of a mode that is scattered mostly that way can be far off.", "Tunnelling between branches is in the conductivity, and is left out of the shares of the heat and of the medians.", "An element's sites are numbered in the order in which the structure lists them.", "Wavevectors q are in the reciprocal axes of the conventional cell.", "The vibrations are calculated without spin–orbit coupling, which can shift them with such heavy atoms.", "The remaining notes are on the crystal's structure and ground state.", "In a wide-gap oxide of Ti, V, Nb, Ta, Mo or W, the gap in r²SCAN is typically 0 to 15% below the measured edge of absorption, by our tests."], "caution": "Some of these results are doubtful; see the notes after them.", "structure": {"cell": {"a": 15.49, "b": 3.887, "c": 8.354, "beta": 96.01}, "sites": [["Th", "4i", 0.1877, 0, 0.1671], ["Ta", "4i", 0.3918, 0, 0.5198], ["Ta", "4i", 0.4289, 0, 0.1334], ["O", "4i", 0.0855, 0, 0.8891], ["O", "4i", 0.1069, 0, 0.4347], ["O", "4i", 0.3032, 0, 0.6651], ["O", "4i", 0.3051, 0, 0.0027], ["O", "4i", 0.3326, 0, 0.3073], ["O", "4i", 0.4435, 0, 0.8916], ["O", "4i", 0.4875, 0, 0.3587]], "relaxed_in": "r²SCAN", "starting_structure": "a calculated one from the Materials Project"}, "values": {"conductivity_W_per_m_K": 2.9, "conductivity_by_axis_W_per_m_K": {"a": 1.9, "b": 4.6, "c": 2.4}, "principal_conductivities_W_per_m_K": [1.8, 2.4, 4.6], "isotopically_pure_conductivity_W_per_m_K": 2.9, "conductivity_in_100_nm_grains_W_per_m_K": 2.5, "conductivity_by_axis_within_one_100_nm_grain_W_per_m_K": {"a": 1.5, "b": 4.1, "c": 2.0}, "frequency_below_which_heat_is_carried_in_100_nm_grains_cm-1": {"50%": 93, "90%": 428}, "percent_of_heat_by_the_lowest_three_branches_in_100_nm_grains": 39, "lattice_thermal_diffusivity_mm2_per_s": 1.2, "isochoric_heat_capacity_MJ_per_m3_K": 2.51, "heat_carriers": {"median_free_path_nm": 6.5, "median_speed_km_per_s": 2.8, "median_lifetime_ps": 2.3, "percent_of_heat_capacity_that_carries_half_the_heat": 1.9}, "heat_carriers_along_the_best_direction": {"median_speed_km_per_s": 2.7, "median_lifetime_ps": 1.7, "percent_of_heat_capacity_that_carries_half_the_heat": 2.1}, "heat_carriers_along_the_worst_direction": {"median_speed_km_per_s": 2.2, "median_lifetime_ps": 4.2, "percent_of_heat_capacity_that_carries_half_the_heat": 0.28}, "frequency_below_which_heat_is_carried_cm-1": {"50%": 71, "90%": 388}, "percent_of_heat_by_frequency_cm-1": {"0 to 100": 61, "100 to 200": 19, "200 to 300": 6, "300 to 400": 5, "400 to 500": 3, "500 to 600": 2, "over 600": 4}, "percent_of_heat_by_branch": {"1": 10, "2": 26, "3": 12, "4": 5, "5": 2, "6": 3, "7 to 60": 42}, "modes_that_carry_the_most_heat": [{"branch": 2, "at": "q = (0, 1/11, 0)", "equivalent_wavevectors": 2, "frequency_cm-1": 22, "speed_km_per_s": 2.9, "lifetime_ps": 70, "percent_of_heat": 4.9}, {"branch": 2, "at": "q = (1/3, 0, 0)", "equivalent_wavevectors": 2, "frequency_cm-1": 20, "speed_km_per_s": 3.3, "lifetime_ps": 40, "percent_of_heat": 3.4}, {"branch": 3, "at": "q = (1/3, 0, 0)", "equivalent_wavevectors": 2, "frequency_cm-1": 34, "speed_km_per_s": 4.6, "lifetime_ps": 16, "percent_of_heat": 2.6}, {"branch": 2, "at": "q = (0, 0, 1/5)", "equivalent_wavevectors": 2, "frequency_cm-1": 22, "speed_km_per_s": 3.1, "lifetime_ps": 27, "percent_of_heat": 2.2}, {"branch": 1, "at": "q = (0, 0, 1/5)", "equivalent_wavevectors": 2, "frequency_cm-1": 19, "speed_km_per_s": 2.5, "lifetime_ps": 32, "percent_of_heat": 1.8}, {"branch": 3, "at": "q = (0, 0, 1/5)", "equivalent_wavevectors": 2, "frequency_cm-1": 44, "speed_km_per_s": 5.4, "lifetime_ps": 6.9, "percent_of_heat": 1.8}, {"branch": 3, "at": "q = (0, 1/11, 0)", "equivalent_wavevectors": 2, "frequency_cm-1": 54, "speed_km_per_s": 6.2, "lifetime_ps": 5.2, "percent_of_heat": 1.7}, {"branch": 2, "at": "q = (1/3, 0, −1/5)", "equivalent_wavevectors": 2, "frequency_cm-1": 27, "speed_km_per_s": 2.2, "lifetime_ps": 40, "percent_of_heat": 1.5}], "heat_capacity_weighted_anharmonic_linewidth_percent_of_frequency": 5.2, "cubic_forces_at_classical_thermal_displacements_percent_of_harmonic": 12, "four_phonon_percent_of_heat_carrying_phonons_scattering": 16, "tunnelling_percent_of_conductivity": 24}, "ground_state": {"method": "r²SCAN", "program": "dft", "energy_above_hull_meV_per_atom": 0, "magnetic_order": "none"}, "notes_on_the_results": {"notes": ["The direction of the lowest principal value lies 10° from the normal to b and c.", "The conductivity would be 21% higher without four-phonon scattering, and unchanged in the relaxation-time approximation.", "Our own correction for the longest sound waves, which phono3py's mesh samples poorly, gives 9% of the conductivity.", "The grains' walls are taken to scatter every phonon. The conductivity in grains includes 0.71 W/(m K) of tunnelling, which was calculated again with the walls' scattering added to the modes' widths. The values by axis within one grain include tunnelling.", "Tunnelling isn't calculated again for the mean values without four-phonon scattering and with one isotope of each element, but is held at 0.71 W/(m K).", "By the fitted force constants, the lowest optical mode at Γ is 58 cm⁻¹, moving the atoms mostly along b, with 84% of its kinetic energy on Ta (84% on Ta1); and the lowest mode of the waves that double the cell, at q = (1/2, 1/2, 0), is 35 cm⁻¹, with 71% of its kinetic energy on O (43% on O6 and 19% on O1) and 27% on Th. Under 40 cm⁻¹ the fit can be off by tens of cm⁻¹, and can hide a weak instability. A mode can be low because its atoms are heavy, so these shares needn't show which atom is held most loosely.", "At 300 K its phonons are strongly damped. Heat then also shifts their frequencies, which is left out, and can change the value by a third or more.", "A separate calculation of its harmonic spectrum, by frozen waves, found no imaginary mode at its own wavevectors."]}, "run_times": {"this_property": ["Drawing of randomly displaced supercells: 2 s on 4 vCPUs (AMD EPYC).", "r²SCAN single point, 74 runs: from 8 s (80 atoms, 4 k-points) to 28 s (100 atoms, 2×2×2 k-mesh) on 16 vCPUs (AMD EPYC), summing to 18 min.", "r²SCAN DFPT permittivity and Born charges with their ground state (20 atoms, 48 k-points, further k-points of its own for the field's response): 16 s on 16 vCPUs (AMD EPYC).", "phono3py and FourPhonon, phonon Boltzmann transport with three-phonon scattering and randomly sampled four-phonon processes, after a fit of force constants to given forces (20 atoms, 330 three-phonon q-points): 11 min on 16 vCPUs (Intel Xeon).", "Together these used 7.9 vCPU-hours."]}}